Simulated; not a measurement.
{"material": "amorphous Ge₃₁Se₆₉", "family": "infrared chalcogenide glasses", "design": {"base": "Se", "second": "Ge", "second_percent": 31, "third": null, "third_percent": 0, "fourth": null, "fourth_percent": 0}, "nominal_atomic_percent": {"Ge": 31.0, "Se": 69.0}, "method": "One cell of this glass, which learned potentials quenched from the melt and DFT then relaxed. One cell's values scatter about the glass's. The melts were cooled under a load, which was chosen to bring six trial glasses near their measured densities. So fast a quench leaves more disorder than a real glass has, and the composition may really crystallise or unmix. VASP then calculated the cells in r²SCAN+rVV10 at one k-point, without spin. A cell counts as relaxed if no force is over 0.15 eV/Å. A learned potential proposes how the ions follow a strain or a field, and directions in which it slides are pinned. That can leave one cell's modulus a fifth too high. The moduli are Voigt's averages, an upper bound. Neighbours are counted within 0.4 Å of the sum of their covalent radii but not across four-membered rings, and their means are over the atoms. The mean bond length averages each kind of bond's median. The formation energy is from the elements' crystals and molecules, whose runs had their own cutoff and k-meshes, with no correction. The electrons' responses are plain r²SCAN's. The spectrum is of independent electrons on a finer mesh, with the empty bands raised by HSE06's shift. Tauc's line is fitted where α is 100,000 to 400,000 per cm. The index is at 1550 nm, from that spectrum alone. The index leaves out the defects' absorption, below the Tauc gap or under 0.25 eV in r²SCAN. A nearly gapless cell's index can be a fifth from the others'.", "check_against_measurements": {"summary": "Against measurements on chalcogenide films and glasses, this method's mean error, and its root-mean-square error in a change, were: density 3% low and 4% (32 cases, and 1 with no value); Young's modulus 14% low and 20% (32 cases); index 7% high and 11% (18 cases); dielectric constant κ 4% high and 24% (8 cases, and 2 with no value); Tauc gap 22% low and 29% (27 cases). Over amorphous materials of all sorts, they were 1% high and 2% for 50 bond lengths, and 1% high and 13% for 53 coordination numbers. Between like materials the Tauc gap did no better than predicting no change. There were too few cases to judge dielectric constant κ. No formation energy or thermal conductivity was compared.", "properties": {"density": {"bar": "met", "least_change_taken_as_resolved": "10%"}, "Young's modulus": {"bar": "missed, with an error in a change of 20%, against a bar of 13% and 44% for predicting no change", "least_change_taken_as_resolved": "22%"}, "refractive index": {"bar": "missed, with an error in a change of 11%, against a bar of 3.5% and 22% for predicting no change", "least_change_taken_as_resolved": "13%"}, "mean bond length": {"bar": "missed, with an error in a change of 2.7% among films, against a bar of 2% and 22% for predicting no change", "least_change_taken_as_resolved": "4%"}, "mean coordination number": {"bar": "missed, with an error in a change of 13% (15% among films), against a bar of 10% and 69% for predicting no change", "least_change_taken_as_resolved": "17%"}}, "failed": {"Tauc gap, between like materials": "an error in a change of 29%, against a bar of 9% and 24% for predicting no change"}}, "atoms_in_the_cell": {"Ge": 31, "Se": 69}, "density_g_per_cm3": 4.105, "youngs_modulus_gpa": 12.39, "mean_coordination": 2.6, "mean_bond_length_angstrom": 2.375, "formation_energy_ev_per_atom": -0.184, "static_dielectric_constant": 7.806, "refractive_index": 2.431, "tauc_gap_ev": 1.741, "bulk_modulus_gpa": 11.244, "shear_modulus_gpa": 4.706, "electronic_dielectric_constant": 5.747, "hse06_gap_between_levels_at_gamma_ev": 1.39, "failures": [], "structure_from_the_learned_potential": {"cubic_cell_side_angstrom": 14.542, "positions_angstrom": {"Ge": [[10.138, 8.833, 8.993], [13.665, 4.282, 12.769], [1.071, 6.723, 8.655], [12.887, 12.19, 11.149], [0.126, 3.286, 3.31], [11.655, 4.018, 1.463], [8.345, 2.181, 8.655], [6.995, 14.221, 1.824], [4.561, 11.983, 5.536], [5.051, 12.594, 12.126], [12.037, 0.488, 9.508], [9.385, 9.168, 1.566], [0.204, 12.723, 14.055], [6.425, 7.092, 2.936], [8.194, 4.655, 0.584], [2.157, 1.81, 5.133], [9.951, 5.31, 8.954], [5.771, 9.887, 11.159], [6.565, 1.742, 14.182], [4.653, 8.94, 5.449], [0.722, 5.733, 0.432], [9.374, 0.409, 6.355], [3.657, 0.322, 7.374], [7.41, 7.153, 6.682], [14.322, 11.22, 2.159], [12.102, 9.565, 14.001], [3.204, 7.436, 11.213], [12.585, 7.181, 6.833], [13.052, 0.893, 12.79], [5.108, 1.097, 10.467], [12.263, 9.375, 4.032]], "Se": [[2.511, 4.843, 8.753], [8.597, 2.656, 6.349], [7.044, 9.105, 1.832], [5.458, 12.438, 2.094], [13.619, 4.366, 10.394], [7.688, 5.414, 8.248], [13.362, 6.414, 13.723], [3.691, 14.048, 13.511], [9.699, 10.1, 13.989], [0.086, 0.487, 14.515], [2.825, 10.372, 5.889], [5.195, 7.639, 7.348], [4.235, 2.284, 6.173], [12.686, 11.935, 0.496], [6.371, 10.533, 5.114], [0.634, 12.267, 11.817], [9.056, 13.974, 2.959], [11.686, 0.048, 5.951], [4.183, 7.564, 3.574], [12.615, 2.257, 2.876], [12.368, 9.167, 8.132], [12.555, 1.639, 7.383], [3.985, 13.372, 3.665], [11.812, 2.871, 13.433], [12.17, 10.01, 11.521], [12.816, 12.745, 8.902], [9.369, 3.227, 2.027], [13.806, 6.72, 10.187], [1.086, 3.609, 13.956], [7.497, 3.573, 13.088], [5.872, 1.799, 1.889], [3.781, 11.171, 10.736], [7.129, 10.542, 9.322], [13.853, 12.527, 4.069], [10.456, 7.024, 1.663], [2.403, 8.583, 9.285], [5.556, 7.558, 11.444], [2.557, 7.268, 0.274], [7.768, 14.278, 14.112], [0.499, 3.395, 5.668], [11.466, 13.697, 12.438], [13.107, 10.9, 5.671], [2.755, 5.072, 11.076], [1.995, 8.534, 12.947], [9.589, 6.302, 14.151], [0.375, 7.067, 6.423], [2.012, 1.894, 2.773], [2.944, 0.688, 9.638], [6.393, 10.994, 13.19], [1.77, 14.196, 6.119], [4.427, 1.625, 12.871], [6.109, 2.881, 9.361], [10.405, 10.581, 3.214], [7.837, 6.136, 4.57], [9.914, 3.236, 10.105], [6.048, 5.39, 1.316], [14.105, 8.948, 2.582], [1.769, 11.737, 0.984], [8.209, 13.346, 5.065], [11.655, 7.208, 4.658], [14.079, 1.375, 10.751], [9.286, 10.617, 10.311], [11.698, 5.042, 7.374], [0.422, 5.585, 2.77], [8.926, 14.419, 8.643], [9.123, 8.767, 6.85], [10.18, 7.024, 10.54], [5.295, 13.183, 7.444], [6.564, 13.878, 10.823]]}}, "structure_relaxed_by_dft": {"cubic_cell_side_angstrom": 14.604, "positions_angstrom": {"Ge": [[10.15, 8.898, 9.062], [13.724, 4.24, 12.82], [1.012, 6.733, 8.762], [12.843, 12.295, 11.195], [0.175, 3.295, 3.348], [11.744, 4.038, 1.474], [8.358, 2.199, 8.672], [7.01, 14.27, 1.807], [4.544, 12.071, 5.525], [5.102, 12.684, 12.174], [11.895, 0.588, 9.637], [9.558, 9.163, 1.601], [0.218, 12.756, 14.067], [6.552, 7.145, 2.968], [8.304, 4.675, 0.593], [2.166, 1.781, 5.182], [9.907, 5.362, 8.998], [5.782, 9.958, 11.165], [6.608, 1.748, 14.226], [4.687, 9.018, 5.404], [0.781, 5.688, 0.398], [9.381, 0.423, 6.328], [3.66, 0.297, 7.446], [7.407, 7.188, 6.736], [14.494, 11.211, 2.127], [12.198, 9.558, 14.011], [3.158, 7.552, 11.278], [12.594, 7.232, 6.926], [13.105, 0.868, 12.863], [5.137, 1.096, 10.491], [12.466, 9.413, 4.049]], "Se": [[2.505, 4.891, 8.933], [8.606, 2.692, 6.371], [7.216, 9.174, 1.938], [5.429, 12.517, 2.073], [13.628, 4.311, 10.447], [7.622, 5.486, 8.341], [13.493, 6.405, 13.755], [3.691, 14.144, 13.499], [9.792, 10.099, 14.079], [0.063, 0.439, 0.008], [2.823, 10.42, 5.814], [5.177, 7.718, 7.318], [4.252, 2.247, 6.219], [12.81, 11.9, 0.494], [6.388, 10.646, 5.111], [0.566, 12.311, 11.813], [9.061, 13.997, 2.946], [11.676, 0.071, 5.924], [4.289, 7.641, 3.508], [12.675, 2.343, 2.964], [12.371, 9.242, 8.171], [12.498, 1.644, 7.43], [3.969, 13.456, 3.642], [11.86, 2.852, 13.527], [12.193, 10.074, 11.551], [12.678, 12.872, 8.969], [9.458, 3.238, 2.037], [13.754, 6.684, 10.218], [1.054, 3.519, 14.059], [7.532, 3.606, 13.168], [5.884, 1.79, 1.862], [3.785, 11.253, 10.819], [7.138, 10.618, 9.32], [13.969, 12.557, 4.013], [10.599, 7.004, 1.676], [2.312, 8.648, 9.351], [5.527, 7.628, 11.416], [2.605, 7.235, 0.238], [7.788, 14.322, 14.147], [0.586, 3.441, 5.7], [11.513, 13.703, 12.645], [13.331, 10.95, 5.662], [2.674, 5.193, 11.257], [2.006, 8.617, 13.065], [9.732, 6.303, 14.212], [0.323, 7.051, 6.516], [1.971, 1.781, 2.822], [2.958, 0.666, 9.712], [6.471, 11.06, 13.193], [1.755, 14.234, 6.206], [4.473, 1.662, 12.895], [6.094, 2.867, 9.326], [10.636, 10.62, 3.169], [7.878, 6.14, 4.645], [9.899, 3.281, 10.142], [6.181, 5.472, 1.316], [14.306, 8.937, 2.593], [1.842, 11.782, 0.892], [8.187, 13.41, 5.05], [11.779, 7.272, 4.699], [14.142, 1.357, 10.843], [9.278, 10.694, 10.346], [11.63, 5.102, 7.393], [0.591, 5.563, 2.757], [8.911, 14.498, 8.627], [9.169, 8.756, 6.906], [10.169, 7.071, 10.595], [5.27, 13.183, 7.49], [6.602, 13.94, 10.816]]}}, "run_times": ["melt and quench on a learned NEP in LAMMPS, and an anneal on PET-MAD-S 1.6, 6 runs (100 atoms): 1,072 to 1,331 s each on 4 vCPUs (AMD EPYC).", "r²SCAN+rVV10 relaxation in VASP, 6 runs (100 atoms): 404 to 2,516 s each on 16 vCPUs (AMD EPYC, Intel Xeon).", "r²SCAN response to a field in VASP, 4 runs (100 atoms): 1,483 to 2,771 s each on 16 vCPUs (AMD EPYC, Intel Xeon).", "r²SCAN+rVV10 force constants in VASP, 4 runs (100 atoms): 458 to 1,338 s each on 16 vCPUs (AMD EPYC, Intel Xeon).", "r²SCAN+rVV10 elastic constants in VASP, 6 runs (100 atoms): 740 to 1,268 s each on 16 vCPUs (AMD EPYC, Intel Xeon).", "HSE06 levels in VASP, 4 runs (100 atoms): 149 to 233 s each on 16 vCPUs (AMD EPYC).", "r²SCAN optical spectrum in VASP, 4 runs (100 atoms): 504 to 876 s each on 16 vCPUs (AMD EPYC, Intel Xeon)."]}